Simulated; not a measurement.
{"title": "A matched pair for the selective deposition of HfO₂: HfCl₄, with BuSH as the inhibitor, on TiSi₂(001) and on SiO₂", "precursor": "HfCl₄ [hafnium tetrachloride]", "inhibitor": "BuSH [butanethiol]", "co-reactant": "H₂O [water]", "series": ["Selective deposition: HfCl₄ [hafnium tetrachloride], after BuSH [butanethiol], on two surfaces. The first is each member in turn, and the second is amorphous SiO₂ with 4.1 OH per nm²", "Selective deposition: HfCl₄ [hafnium tetrachloride], after each inhibitor, on two surfaces. The first is bare C54-TiSi₂(001), and the second is amorphous SiO₂ with 4.1 OH per nm²"], "method": "Plane-wave PAW DFT, on periodic slabs. Learned potentials quenched any glass and proposed the poses and paths, and r²SCAN+rVV10 refined the lowest, so it gives the structures, bond lengths and charges. The other functionals' energies are single points on those structures, with hybrids only where the slab has a gap. A lower pose or path may exist, and only a few sorts of first reaction were searched. On a layer those were up to three sorts at what is left of the surface, and one attack on the inhibitor.", "known_errors": "Such calculations failed our test of whether they predict a measured selectivity. A kinetic rule, which we fixed beforehand, turned their energies into a call of growth on one surface, on the other, or with no selectivity. It was right for 22 of 50 published cases (44%), where always saying “no selectivity” is right for 25. Of the 25 selective cases it got 6 and had 3 backwards, and it called 9 of the other 25 selective. Where all the functionals agreed it was right for 19 of 38. On 24 further cases it got 11, as does that same guess. This tests the slabs, the energies and that rule together, and says nothing of any one energy's accuracy. The simpler comparisons of rates that are given here weren't tested themselves, and neither they nor the methods' agreement should be read as a forecast of whether or where a film grows. Each surface is one small, ideal patch, which is taken to stay as it is. A rate is that of the most reactive site that was found, however scarce, so a face with few such sites can seem as reactive as one with many. Steps, grain boundaries, dirt, later reactions, the precursor's decomposition in the gas and the growth of nuclei are left out, so a ratio of first steps' rates isn't a film's selectivity. This method's transition states missed our check against measurements: r²SCAN+rVV10 put 18 of 19, mostly of small molecules on silicon and metals, lower against the gas than experiments do, and was off by 0.38 eV on average (76% of their mean size, or 3.7 decades in a rate at 250 °C), and rev-vdW-DF2 by 0.30 eV (59%). A second check judged r²SCAN+rVV10's mean errors by pass marks that we fixed beforehand. Its measurements are mostly of small molecules, and its desorptions mostly of weakly bound ones, near 200 K. The 55 free-energy barriers to desorption from metals were 22% off, mostly too high, which passes, but is no better than guessing one value for all (rev-vdW-DF2 was 30% off, mostly too low, and misses). Without Au and Ag r²SCAN+rVV10's error is 32%, which would miss. The 31 on bare oxides and graphite were 18% off, which passes (rev-vdW-DF2 was 29% off, and misses). The 20 prefactors of desorption were 1.5 decades off, mostly too high, which only just passes, but is no better than guessing one value for all. The 16 free-energy barriers to a first reaction on metals were 26% off, mostly too low, which misses (rev-vdW-DF2 was 26% off, mostly too low, and misses). The 14 free-energy barriers to a layer's decomposition on metals were 51% off, mostly too high, which misses, and is no better than guessing one value for all (rev-vdW-DF2 was 50% off, and misses). The worst was four times too high, in a perfect layer that left its fragments no free site, and 3 more layers gave no value. The 10 chances that a precursor reacts at a collision were 4.2 decades off, too high in 8, which misses, and is no better than guessing one value for all (rev-vdW-DF2 was 4.0 decades off, too high in 8, and misses). About half of those references are our estimates from the dose that saturates a face, whereas the calculation is for its best site. The 12 chances that H₂ or CH₄ reacts at a collision with a metal were 1.6 decades off, too high in 12, which passes (rev-vdW-DF2 was 1.0 decades off, too high in 10, and passes). The 43 full layers' densities were 27% off, which misses. On metals the outcome was right for 42 of 43 molecules that react on heating, and 18 of 27 that leave whole, which misses. Another 5 of its slowest cases hadn't ended. No rate was checked for a precursor of Mo, Ru or Hf, on a native oxide, or for any precursor on a layer. The TiSi₂(001) slab isn't in its lowest form. The values here count from the slab as it was prepared, unless they say otherwise. We didn't test whether a state has taken a lower form. The SiO₂ slab isn't in its lowest form. The values here count from the slab as it was prepared, unless they say otherwise.", "definitions": "Energies are electronic ones, in eV, with no zero-point term. A binding energy, a top and a reaction energy count from the surface and the molecule apart, and are negative where they lie lower. A reaction's top is its highest saddle, or what stands in for one, and its products may lie higher still. Its barrier is that top above the whole molecule's bound state, as it's given. No barrier was searched between that state and the gas or a path's start, so the desorption barrier is taken as the binding's size. A reaction's values are those of the site where its path was followed, and its product may lie lower at another. A table of the fastest reaction's rates takes each method's own fastest at each temperature. But on a layer each reaction's way in from the gas was followed too, and gives the top where it's the harder step. A layer's loss counts from the intact layer, with any co-reactant apart. It's that of one of the better-held molecules, so a weaker one may go sooner, and the last ones later. A method that has no value for it is given r²SCAN+rVV10's in the fates. Those and the uptakes are a freshly dosed layer's, before any co-reactant. A star marks what is bound to the surface, and ·H a molecule or ligand that has taken up a hydrogen.", "rates": {"about": "Rates are by transition-state theory, from each named method's energies on r²SCAN+rVV10's structures, with a value for each temperature. The spread is the range of the methods' logarithms. rev-vdW-DF2 and optB88-vdW are close kin, so their agreement shows little. Gases are ideal, with their translation, rigid rotation, symmetry number and spin. Calculated vibrations are r²SCAN+rVV10's harmonic ones, of the whole molecule and of the surface's light atoms that it engages. A small imaginary one counts as real, and any under 50 cm⁻¹ is raised to that. Vibrations from the clean face are r²SCAN+rVV10's harmonic ones for the same sort of state without the inhibitor, so they leave out any entropy that crowding takes. Estimated vibrations come from a rule of ours, which turns a gas's rigid motions into soft vibrations and is fitted to calculated ones, so their prefactors are only typical ones. On 919 calculated states, most of them outside that fit, it misses the free energy's thermal part by 12% on average (about 13-fold in a rate at 280 °C), and by far more with bulky ligands, so it's shifted to match a like calculated state where there is one. Every site is taken to cover 0.2 nm², to match the calculated one, to ignore its neighbours and to trap each molecule that strikes it while it's empty. Desorption follows from that by detailed balance. “At once” marks a constant over kT/h, about 10¹³ s⁻¹, where this theory fails and no spread is given. A reaction's rate is how fast an unreacted site is converted for good, if that were its only reaction. A product can fall back until its by-product leaves, or until a further step uses it up, which is assumed to take a second. Only the time that a site spends unreacted is counted, so a rate can exceed that step's. A layer's group that leaves as a molecule counts as lost only once it's in the gas. An H atom that splits off an arriving molecule on a metal is assumed not to return. The rate includes the wait for a molecule, so it can't exceed the collisions, and methods that all reach that limit may still differ on the barrier. Tunnelling, other conformers and a weakly bound molecule's free gliding are left out, so the spread isn't the whole error. These are single steps on an ideal face, and not rates of growth.", "celsius": [150, 250, 350], "pressures_Pa": {"precursor": 10, "inhibitor": 100, "co-reactant": 100}}, "surfaces": {"TiSi₂(001)": {"is": "bare C54-TiSi₂(001)", "note": "This four-layer slab takes a slight (2×1) distortion, which is calculated and not a measured one.", "work_function_eV": {"r²SCAN+rVV10": 3.84}}, "SiO₂": {"is": "amorphous SiO₂ with 4.1 OH per nm²", "note": "This is one patch of 1.5 nm² of one glass, whose sites differ from each other and from other patches'. It has strained small rings, and hollows about 5 Å deep.", "slab's_band_edges_from_the_vacuum_eV": {"r²SCAN+rVV10": {"highest_filled": -8.15, "lowest_empty": -1.93}, "HSE06-D3(BJ)": {"highest_filled": -9.09, "lowest_empty": -1.75}}}}, "precursor_on_the_clean_surfaces": {"TiSi₂(001)": {"cell": "1.57 nm², 96 atoms before the gas, 3×3 k-points and 510 eV", "whole_molecule": {"held_by": "2 bonds between its Hf and the face's Si and 3 bonds between its Cl and the face's Ti", "shortest_distances_Å": {"its Hf to the face's Si": 2.61, "its Cl to the face's Ti": 2.43}, "its_most_stretched_bond": "Hf–Cl, by 18%", "bader_charge_of_the_bound_molecule_e": -0.84, "binding_energy_eV": {"r²SCAN+rVV10": -3.52, "rev-vdW-DF2": -3.29, "optB88-vdW": -3.3, "spread": "0.23 eV (7%)"}, "vibrations": "calculated", "desorption": {"log10_prefactor_per_second_at_250_C": 18.0, "log10_rate_constant_per_second": {"r²SCAN+rVV10": [-22.5, -14.7, -9.5], "rev-vdW-DF2": [-19.8, -12.6, -7.7], "optB88-vdW": [-19.9, -12.6, -7.7], "spread": [2.7, 2.1, 1.8]}}}, "fastest_reaction_by_r²SCAN+rVV10_at_250_C": {"equation": "HfCl₄ → HfCl₃* + Cl*", "doubts": ["Some of these results are doubtful; see the notes after them."], "sort": "scission of its Hf–Cl bond", "lengths_at_its_top_Å": {"Hf–Cl, parting": 4.05}, "bader_charge_of_the_gas's_atoms_at_its_end_e": -1.03, "reaction_energy_eV": {"r²SCAN+rVV10": -3.41, "rev-vdW-DF2": -3.22, "optB88-vdW": -3.22, "spread": "0.19 eV (6%)"}, "vibrations": "calculated and estimated", "log10_prefactor_per_second_at_250_C": 13.5, "notes_on_the_results": {"doubts": ["By r²SCAN+rVV10 at 250 °C its product mostly falls back, so its rate rests on the assumed further step, and would be higher if that is quicker, as when its parts move apart on the metal or one of them desorbs.", "Its product is only a shoulder just past the saddle, and no settled form of it was found.", "Its top has no imaginary vibration among the atoms that were moved, so it's very flat, or needs more of the face to move.", "Its saddle is very loose, or another motion's."]}}}, "SiO₂": {"cell": "1.45 nm², 101 atoms before the gas, 1×1 k-points and 540 eV", "whole_molecule": {"held_by": "2 bonds between its Hf and the face's O and 2 hydrogen bonds between its Cl and the face's H", "shortest_distances_Å": {"its Hf to the face's O": 2.32, "its Cl to the face's H": 2.36}, "its_most_stretched_bond": "Hf–Cl, by 6%", "bader_charge_of_the_bound_molecule_e": -0.04, "binding_energy_eV": {"r²SCAN+rVV10": -1.32, "rev-vdW-DF2": -1.03, "optB88-vdW": -1.28, "HSE06-D3(BJ)": -1.36, "ωB97M-V": -1.44, "spread": "0.41 eV (31%)"}, "vibrations": "calculated", "desorption": {"log10_prefactor_per_second_at_250_C": 17.4, "log10_rate_constant_per_second": {"r²SCAN+rVV10": [3.0, 5.7, 7.6], "rev-vdW-DF2": [6.4, 8.5, 9.9], "optB88-vdW": [3.5, 6.2, 8.0], "HSE06-D3(BJ)": [2.5, 5.4, 7.3], "ωB97M-V": [1.6, 4.6, 6.7], "spread": [4.8, 3.9, 3.2]}}}, "fastest_reaction_by_r²SCAN+rVV10_at_250_C": {"equation": "O–H* + HfCl₄ → O–HfCl₃* + HCl", "sort": "exchange of its Cl with the face's O–H", "lengths_at_its_top_Å": {"O–H, parting": 1.39, "H–Cl, forming": 1.43, "Hf–O, forming": 2.1}, "reaction_energy_with_the_by_product_in_the_gas_eV": {"r²SCAN+rVV10": -0.56, "rev-vdW-DF2": -0.43, "optB88-vdW": -0.59, "HSE06-D3(BJ)": -0.66, "ωB97M-V": -0.67, "spread": "0.24 eV (43%)"}, "desorption_barrier_of_the_by_product_eV": {"r²SCAN+rVV10": 0.5, "rev-vdW-DF2": 0.4, "optB88-vdW": 0.49, "HSE06-D3(BJ)": 0.43, "ωB97M-V": 0.49, "spread": "0.10 eV (20%)"}, "vibrations": "calculated", "log10_prefactor_per_second_at_250_C": 12.5}}}, "inhibitor_on_the_clean_surfaces": {"TiSi₂(001)": {"cell": "1.57 nm², 96 atoms before the gas, 3×3 k-points and 510 eV", "whole_molecule": {"held_by": "1 bond between its S and the face's Ti", "shortest_distances_Å": {"its S to the face's Ti": 2.57}, "bader_charge_of_the_bound_molecule_e": -0.09, "binding_energy_eV": {"r²SCAN+rVV10": -1.44, "rev-vdW-DF2": -1.38, "optB88-vdW": -1.43, "spread": "0.06 eV (4%)"}, "vibrations": "calculated", "desorption": {"log10_prefactor_per_second_at_250_C": 17.9, "log10_rate_constant_per_second": {"r²SCAN+rVV10": [1.8, 4.9, 7.0], "rev-vdW-DF2": [2.6, 5.5, 7.5], "optB88-vdW": [1.9, 5.0, 7.1], "spread": [0.8, 0.6, 0.5]}}}, "fastest_reaction_by_r²SCAN+rVV10_at_250_C": {"equation": "BuSH → SBu* + H*, by S–H scission", "sort": "scission of its S–H bond", "lengths_at_its_top_Å": {"S–H, parting": 1.6}, "bader_charge_of_the_gas's_atoms_at_its_end_e": -1.43, "vibrations": "calculated", "log10_prefactor_per_second_at_250_C": 12.9}, "other_reactions": [{"equation": "BuSH → C₄H₉S* + H*, by C–H scission"}]}, "SiO₂": {"cell": "1.45 nm², 101 atoms before the gas, 1×1 k-points and 540 eV", "whole_molecule": {"held_by": "2 hydrogen bonds between its S and the face's H", "shortest_distances_Å": {"its S to the face's H": 2.17}, "bader_charge_of_the_bound_molecule_e": 0.09, "binding_energy_eV": {"r²SCAN+rVV10": -0.94, "rev-vdW-DF2": -0.9, "optB88-vdW": -1.14, "HSE06-D3(BJ)": -1.03, "ωB97M-V": -0.94, "spread": "0.24 eV (26%)"}, "vibrations": "calculated", "desorption": {"log10_prefactor_per_second_at_250_C": 17.4, "log10_rate_constant_per_second": {"r²SCAN+rVV10": [7.6, 9.5, 10.8], "rev-vdW-DF2": [8.1, 9.9, 11.1], "optB88-vdW": [5.2, 7.5, 9.1], "HSE06-D3(BJ)": [6.5, 8.6, 10.0], "ωB97M-V": [7.6, 9.5, 10.8], "spread": [2.9, 2.4, 2.0]}}}, "fastest_reaction_by_r²SCAN+rVV10_at_250_C": {"equation": "OH* + BuSH → SBu* + H₂O", "sort": "condensation of its S–H with the face's O–H group", "lengths_at_its_top_Å": {"S–H, parting": 1.68, "Si–O, parting": 1.74, "H–O, forming": 1.16, "Si–S, forming": 2.47}, "desorption_barrier_of_the_by_product_eV": {"r²SCAN+rVV10": 0.2, "rev-vdW-DF2": 0.06, "optB88-vdW": 0.13, "HSE06-D3(BJ)": 0.06, "ωB97M-V": 0.17, "spread": "0.14 eV (70%)"}, "vibrations": "calculated", "log10_prefactor_per_second_at_250_C": 11.9}, "other_reactions": [{"equation": "BuSH → SBu* + H*, by S–H scission, opening one of the face's Si–O bonds", "notes_on_the_results": {"doubts": ["At 250 °C its product mostly falls back.", "A path with a saddle 0.12 eV lower was passed over, for its poorer product or its other stages."]}}]}}, "inhibitor_layers": {"TiSi₂(001)": {"form": "a layer of C₄H₉S and H from BuSH, held by S–Si bonds (BuSH → C₄H₉S* + H*)", "molecules_in_the_cell": 8, "molecules_per_nm2": 5.1, "height_Å": 7.5, "bonds_to_the_face": {"S–Ti": {"for_each_molecule": 1.1, "mean_Å": 2.54}, "S–Si": {"for_each_molecule": 0.8, "mean_Å": 2.28}}, "share_of_the_face_hidden_from_above": 0.99, "widest_opening_from_above_Å": 0.7, "widest_opening_with_one_missing_Å": 1.0, "energy_of_adding_the_first_eV": {"r²SCAN+rVV10": -2.12, "rev-vdW-DF2": -2.06, "optB88-vdW": -2.1, "spread": "0.06 eV (3%)"}, "loss_by_heat": {"equation": "C₄H₉S* → C₄H₉* + S*", "doubts": ["Some of these results are doubtful; see the notes after them."], "reaction_energy_eV": {"r²SCAN+rVV10": 0.55, "rev-vdW-DF2": 0.56, "optB88-vdW": 0.56, "spread": "0.01 eV (2%)"}, "vibrations": "calculated and estimated", "log10_rate_of_crossing_its_top_per_molecule_per_second": {"r²SCAN+rVV10": [2.7, 4.8, 6.2], "rev-vdW-DF2": [2.2, 4.4, 5.9], "optB88-vdW": [2.6, 4.7, 6.2], "spread": [0.5, 0.4, 0.3]}, "notes_on_the_results": {"doubts": ["By r²SCAN+rVV10 at 250 °C its product mostly falls back, so its rate of crossing is an upper limit on its decomposing by this path.", "In C₄H₉S* → C₄H₉* + S* nothing was followed to the gas. Its products were reached by no joined path, and may still lie far above their lowest places. So the molecule may decompose nearly as fast as it crosses that top.", "Its reaction energy is that of a lower form of the product, to which no way was calculated.", "The layer is crowded, in that its weakest molecule gains 0.7 eV less than a lone one in r²SCAN+rVV10. Any one molecule's loss can relieve that, so a fast loss may only thin the layer."]}}, "loss_by_H₂O": {"equation": "C₄H₉S* + H₂O → BuSH + OH*", "doubts": ["Some of these results are doubtful; see the notes after them."], "reaction_energy_with_the_by_product_in_the_gas_eV": {"r²SCAN+rVV10": 0.81, "rev-vdW-DF2": 0.75, "optB88-vdW": 0.84, "spread": "0.09 eV (11%)"}, "the_same_with_the_product_settled_to_a_lower_form_which_the_rates_do_not_use_eV": {"r²SCAN+rVV10": 0.71, "rev-vdW-DF2": 0.77, "optB88-vdW": 0.89, "spread": "0.18 eV (25%)"}, "vibrations": "calculated", "log10_rate_per_molecule_per_second": {"r²SCAN+rVV10": [-0.9, -0.2, 0.2], "rev-vdW-DF2": [-0.6, -0.1, 0.2], "optB88-vdW": [-1.2, -0.1, 0.3], "spread": [0.6, 0.1, 0.1]}, "notes_on_the_results": {"doubts": ["A stretch of its way has no located saddle, and a higher one may lie there.", "One of its bonds parts where no saddle was located, so its saddle is that of another stage.", "The layer is crowded, in that its weakest molecule gains 0.7 eV less than a lone one in r²SCAN+rVV10. Any one molecule's loss can relieve that, so a fast loss may only thin the layer."]}}}, "SiO₂": {"form": "a layer of C₄H₉S from BuSH, held by S–Si bonds, in place of some of the face's OH (BuSH + OH* → C₄H₉S* + H₂O)", "molecules_in_the_cell": 5, "molecules_per_nm2": 3.4, "height_Å": 3.5, "bonds_to_the_face": {"S–Si": {"for_each_molecule": 1.0, "mean_Å": 2.11}}, "share_of_the_face_hidden_from_above": 0.94, "widest_opening_from_above_Å": 1.6, "widest_opening_with_one_missing_Å": 2.4, "face's_protons_left_in_the_cell": {"O–H": 1}, "energy_of_adding_the_first_eV": {"r²SCAN+rVV10": 0.24, "rev-vdW-DF2": 0.19, "optB88-vdW": 0.06, "HSE06-D3(BJ)": 0.06, "ωB97M-V": 0.2, "spread": "0.18 eV (75%)"}, "notes_on_the_results": {"doubts": ["By r²SCAN+rVV10 this form wouldn't be taken up in 100 s at 100 Pa and then stay for a second, between 100 and 300 °C, so the layer may not form.", "At 200 °C, with the inhibitor at 100 Pa and what it gives off at 0.1 Pa, this layer's free energy is about 1.7 eV a cell above that of the clean face, by r²SCAN+rVV10 and a lone molecule's thermal terms. So it would fill only with more of the inhibitor, or less of that gas."]}}}, "precursor_on_a_full_layer": {"TiSi₂(001)": {"note": "These take the layer as given, though r²SCAN+rVV10 doesn't show it to stay at 150 or 250 or 350 °C.", "cell": "1.57 nm², with 216 atoms in the slab and its layer, 2×2 k-points and a cutoff of 510 eV", "whole_molecule": {"held_by": "no bond or hydrogen bond, going by distances", "shortest_distances_Å": {"its Hf to an inhibitor's H": 3.06}, "height_of_its_Hf_above_the_undisturbed_layer's_highest_heavy_atom_Å": 1.8, "bader_charge_of_the_bound_molecule_e": 0.01, "binding_energy_eV": {"r²SCAN+rVV10": -0.4, "rev-vdW-DF2": -0.36, "optB88-vdW": -0.56, "spread": "0.20 eV (50%)"}, "vibrations": "estimated", "desorption": {"log10_rate_constant_per_second": {"r²SCAN+rVV10": ["at once", "at once", "at once"], "rev-vdW-DF2": ["at once", "at once", "at once"], "optB88-vdW": [11.2, 12.2, 12.9]}}}, "other_reactions": [{"equation": "HfCl₄ → HfCl₃* + Cl*", "doubts": ["Some of these results are doubtful; see the notes after them."], "r²SCAN+rVV10": {"reaction_energy_eV": 1.06}, "notes_on_the_results": {"doubts": ["At 250 °C its product mostly falls back.", "Its saddle wasn't followed down to the reactants and the products.", "The search moved inhibitors by up to 1.5 Å across the face, and the energies include that. No barrier to those moves was calculated, so the layer may block more than this shows.", "Other bonds changed too, or an inhibitor was pushed up, and the energies include that."]}}]}, "SiO₂": "It wasn't calculated, since this layer isn't shown to stay at any of these temperatures, by any of the methods."}, "precursor_on_a_layer_with_one_molecule_missing": {"TiSi₂(001)": {"note": "These take the layer as given, though r²SCAN+rVV10 doesn't show it to stay at 150 or 250 or 350 °C.", "cell": "1.57 nm², with 201 atoms in the slab and its layer, 2×2 k-points and a cutoff of 510 eV", "doubts": ["Some of these results are doubtful; see the notes after them."], "not_searched": ["The products of scission of its Hf–Cl bond didn't keep their bonds as DFT relaxed them."], "whole_molecule": {"held_by": "no bond or hydrogen bond, going by distances", "shortest_distances_Å": {"its Hf to an inhibitor's H": 2.79}, "height_of_its_Hf_above_the_undisturbed_layer's_highest_heavy_atom_Å": 1.1, "bader_charge_of_the_bound_molecule_e": 0.01, "binding_energy_eV": {"r²SCAN+rVV10": -0.4, "rev-vdW-DF2": -0.32, "optB88-vdW": -0.5, "spread": "0.18 eV (45%)"}, "vibrations": "estimated", "desorption": {"log10_prefactor_per_second_at_250_C": 16.5, "log10_rate_constant_per_second": {"r²SCAN+rVV10": [11.7, 12.7, "at once"], "rev-vdW-DF2": [12.7, "at once", "at once"], "optB88-vdW": [10.6, 11.7, 12.5], "spread": [2.1, null, null]}}}, "notes_on_the_results": {"doubts": ["The whole precursor also has a lower state between the inhibitors. In r²SCAN+rVV10 it lies at -1.05 eV from the gas, and a held structure on that way in at -0.14. The rates don't wait in it, and so may be too high where it's cool.", "Other bonds changed too, or an inhibitor was pushed up, and the energies include that."]}}, "SiO₂": "It wasn't calculated, since this layer isn't shown to stay at any of these temperatures, by any of the methods."}, "comparison": {"about": "These are calculated steps on ideal slabs, and no forecast of whether or where a film grows, even where the methods agree. A rule that we built on such steps called 22 of 50 published cases of selective deposition rightly (44%), where always saying “no selectivity” gets 25. What follows comes from the same states as the rates above. The precursor's uptake is how often an empty site gains it for at least a second. Where the bound molecule stays that long, every collision is assumed to count, less any that a calculated saddle before that state turns back. Otherwise it's the collisions times the chance of its likeliest reaction that leaves its central atom there. It has a range where a product can fall back or carry that atom off, or where the whole molecule, if it ignored its neighbours, would fill most sites but leaves within a second, as the further step that uses that state up takes a second or no time. Where r²SCAN+rVV10 has a by-product leave within that second, its calculated exit is the further step, and gives no range. By our own criterion the inhibitor stays where a lone molecule takes the layer's form within 100 s at 100 Pa, and then can't return to the gas within a second. A form that loses an H to a metal, or an acidic one to a bare metallic nitride's N or a metal's adsorbed O (whose hop to the metal is assumed), stays instead unless it's over 0.2 eV uphill in free energy, with that H adsorbed or gone as H₂ at 0.1 Pa, and always where we lack the H's energy. The layer is then taken to be complete, unless heat removes one of its molecules, or takes one over the top of a scission on a metal (other than a β hydrogen's), within a second, which may only thin it, and the precursor then has no rate. Nor has it where a form that wouldn't last crosses such a top, or loses one of two fragments other than H, sooner than it returns to the gas. Otherwise, where no form stays the surface is taken to be clean, though a few molecules may still break there, and where only another form does, whose layer wasn't calculated, the precursor has no rate. A layer is full by our own cut-off on what a further molecule gains, and a missing molecule's site is as it was before the inhibitor came. Further bonds, cross-links and reactions of a molecule's leftover ligands are left out, and only a few sorts of loss were searched. A form that has given off a by-product is assumed not to return, though on a hydroxylated oxide it might, by taking a neighbouring OH's proton.", "the_inhibitor's_fate": {"TiSi₂(001)": {"r²SCAN+rVV10": ["thins or decomposes", "thins or decomposes", "thins or decomposes"], "rev-vdW-DF2": ["thins or decomposes", "thins or decomposes", "thins or decomposes"], "optB88-vdW": ["thins or decomposes", "thins or decomposes", "thins or decomposes"]}, "SiO₂": {"r²SCAN+rVV10": ["reacts too slowly to stay", "reacts too slowly to stay", "reacts too slowly to stay"], "rev-vdW-DF2": ["reacts too slowly to stay", "reacts too slowly to stay", "reacts too slowly to stay"], "optB88-vdW": ["reacts too slowly to stay", "reacts too slowly to stay", "reacts too slowly to stay"], "HSE06-D3(BJ)": ["reacts too slowly to stay", "reacts too slowly to stay", "reacts too slowly to stay"], "ωB97M-V": ["reacts too slowly to stay", "reacts too slowly to stay", "reacts too slowly to stay"]}}, "log10_of_the_precursor's_uptake_on_TiSi₂(001)_over_that_on_SiO₂": {"without the inhibitor": {"r²SCAN+rVV10": [0.0, 0.0, 0.0], "rev-vdW-DF2": [0.1, 0.4, 1.0], "optB88-vdW": [0.0, 0.0, 0.1], "spread": [0.1, 0.4, 1.0]}}, "at_250_C": {"the inhibitor": "By r²SCAN+rVV10, on TiSi₂(001) the inhibitor thins or decomposes, and on SiO₂ it reacts too slowly to stay. On TiSi₂(001) heat breaks up a better-held molecule of the layer in very roughly 10^-5 s (C₄H₉S* → C₄H₉* + S*, +0.5 eV), though its fragments may rejoin. What that leaves can differ from the calculated gap. On TiSi₂(001) H₂O removes a better-held molecule of the layer in very roughly 10^0 s (C₄H₉S* + H₂O → BuSH + OH*, +0.8 eV), which may only thin it, as it's crowded. What that leaves can differ from the calculated gap.", "without the inhibitor": "By r²SCAN+rVV10, on TiSi₂(001) the precursor binds by 3.5 eV and stays, and is assumed to be taken up at every collision, which is an upper limit, as any barrier on its way in is left out. On SiO₂ the precursor is taken up by reacting (O–H* + HfCl₄ → O–HfCl₃* + HCl), at about 10^4 s⁻¹. Its calculated uptake is within tenfold on the two by all 3 methods. It's over 1 s⁻¹ on both by all 3 methods."}}, "run_times": {"about": "Measured hours of all the calculations that this pair draws on, most of which other records share. A card is a GPU.", "programs": ["dft", "dft", "PET-MAD-S 1.6.0", "simple-dftd3 1.7"], "r²SCAN+rVV10": {"core_hours": 1677.63}, "rev-vdW-DF2": {"core_hours": 171.89}, "optB88-vdW": {"core_hours": 150.75}, "HSE06-D3(BJ)": {"core_hours": 0.25, "card_hours": 0.11}, "ωB97M-V": {"core_hours": 0.73, "card_hours": 0.2}, "searches, and other runs": {"core_hours": 681.79, "card_hours": 0.25}}}